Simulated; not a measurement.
{"material": "amorphous La₅₄Ti₄₆ oxide", "nominal_atomic_percent": {"La": 19.78, "O": 63.37, "Ti": 16.85}, "how_its_cells_were_made": "The learned potential PET-MAD-S 1.6 cooled 6 melts of about 101 atoms (starting temperature 3400 to 4100 K) at 74 to 250 K/ps, with its pressure corrected to DFT's, to 45% of their starting temperature, and then to 300 K in a few ps. VASP, in r²SCAN+rVV10 without spin, then relaxed each glass's atoms and volume at 0 K. Springs kept the hot anions from pairing. So fast a quench leaves more disorder than a real glass has, and the composition may really crystallise or unmix.", "cells": 6, "density": {"method": "The volume that VASP's r²SCAN+rVV10 gave after the learned potential's quench.", "known_error": "It was 4% from the measured density (root mean square) in 45 oxide glasses and dense films.", "g_per_cm3": 5.34}, "thermal_conductivity": {"method": "Calculated by the harmonic theory of Allen and Feldman, in r²SCAN+rVV10 without spin, by our plane-wave PAW DFT code. That relaxed each cell's atoms again at its volume, to 0.003 eV/Å, and found its force constants by perturbation theory, at 500 eV and Γ. They were interpolated to 4×4×4 wavevectors, with the long-ranged forces of the Born charges. A mode's diffusivity sums its couplings to the others by the heat flux, and we gave that sum's delta function a Gaussian's standard deviation of 0.99 to 1 meV, which is four spacings of the lower half of the modes. The modes have Bose–Einstein statistics, and the structure is frozen at every temperature. Anharmonicity, the long free paths of sound waves, any electrons' heat and a film's interfaces are left out.", "known_error": "It usually reads low, and it failed its check on films. For about 55 bulk oxide glasses at room temperature, it gave a median 0.8 of the measured value, and 0.65 to 1.1 for eight in ten. About a quarter of those were measured as diffusivities, which we multiplied by our own heat capacities. For 19 oxide and nitride films the median was 0.8 too, but that range was 0.5 to 1.6, and it predicted the changes between one laboratory's films no better than assuming none. In–Zn and In–Ga–Zn oxides read 0.45 to 0.75, and no oxide of Hf or Zr could be checked. Other temperatures are nearly unchecked, and the cold values can be much lower still, as Si₃N₄'s was at 100 K.", "numerical_tests": "In tests on three to fourteen oxide cells each, other k-points, a higher cutoff or HSE06 moved the value at 300 K by under 2%. Twice the atoms moved Al₂O₃'s by 2%, and SiO₂'s by −1 ± 8%. VASP's force constants, with our own sum, agreed within 3% in two cells.", "cautions": ["Some of these results are doubtful; see the notes after them."], "at_300_k_w_per_m_k": 0.788, "its_standard_error_over_the_cells": 0.01, "by_cell_at_300_k_w_per_m_k": {"1": 0.819, "2": 0.775, "3": 0.784, "4": 0.744, "5": 0.771, "6": 0.834}, "thermal_diffusivity_at_300_k_mm2_per_s": 0.345, "by_temperature_w_per_m_k": {"100 K": 0.398, "150 K": 0.546, "200 K": 0.655, "250 K": 0.733, "300 K": 0.788, "400 K": 0.856, "500 K": 0.894, "600 K": 0.917}, "notes_on_the_results": {"cautions": ["In cell 1, the Bragg reflections are near or over our limit for a glass, so there may be some crystalline order.", "In cells 1, 2, 3 and 6, some interpolated modes away from Γ are imaginary, and are left out."]}}, "minimum_thermal_conductivity": {"method": "Cahill and Pohl's formula, for comparison, with the speeds of sound from Voigt's averages of VASP's r²SCAN+rVV10 elastic constants. For those a learned potential proposed how the ions follow a strain.", "known_error": "For about 75 oxides and nitrides, the value at 300 K was a median 1.0 times the measured one, and 0.7 to 1.6 for eight in ten. Such cells' Young's moduli average about a fifth under the measured ones, so the speeds are probably a tenth low.", "longitudinal_and_transverse_speeds_km_per_s": [5.0, 2.53], "at_300_k_w_per_m_k": 0.86, "at_high_temperature_w_per_m_k": 0.95}, "thermodynamics": {"method": "Our harmonic sums over the same r²SCAN+rVV10 modes of our DFT code, at constant volume.", "known_error": "They weren't checked against measurements. They leave out anharmonicity, expansion, the glass transition and the configurational entropy.", "heat_capacity_j_per_g_k": {"100 K": 0.19, "150 K": 0.28, "200 K": 0.346, "250 K": 0.394, "300 K": 0.428, "400 K": 0.47, "500 K": 0.494, "600 K": 0.509}, "vibrational_entropy_at_300_k_j_per_k_and_mole_of_atoms": 21.8, "zero_point_energy_mev_per_atom": 62.7}, "vibrations": {"method": "Our sums over the same harmonic r²SCAN+rVV10 modes and Allen–Feldman diffusivities of our DFT code, with the cells pooled. A participation ratio is 1 where all atoms share a mode's energy equally.", "known_error": "They weren't checked against measurements. In four cells of various glasses, VASP's wavenumbers agreed within about 5 cm⁻¹ (root mean square). So small a cell describes the lowest band poorly, and overstates a localised mode's participation ratio.", "columns": ["per cent of the modes", "their mean diffusivity in mm²/s", "per cent of the conductivity at 300 K", "their mean participation ratio at Γ", "per cent of the infrared intensity at Γ, by the Born charges of every cell"], "by_wavenumber_per_cm": {"0 to 50": [2.3, 0.819, 7.1, 0.16, 0.3], "50 to 100": [8.9, 0.482, 15.6, 0.22, 1.4], "100 to 150": [10.4, 0.379, 14.1, 0.28, 3.2], "150 to 200": [9.4, 0.318, 10.4, 0.41, 7.4], "200 to 250": [9.3, 0.269, 8.4, 0.43, 7.7], "250 to 300": [8.8, 0.273, 7.7, 0.4, 8.5], "300 to 350": [8.5, 0.295, 7.6, 0.38, 10.5], "350 to 400": [8.0, 0.311, 7.1, 0.37, 11.2], "400 to 450": [6.9, 0.31, 5.7, 0.36, 8.3], "450 to 500": [5.8, 0.312, 4.4, 0.32, 7.2], "500 to 550": [4.6, 0.328, 3.4, 0.29, 7.1], "550 to 600": [3.9, 0.332, 2.6, 0.27, 8.6], "600 to 650": [3.4, 0.336, 2.1, 0.25, 7.0], "650 to 700": [2.9, 0.349, 1.7, 0.27, 5.6], "700 to 750": [2.8, 0.293, 1.2, 0.22, 2.6], "750 to 800": [2.5, 0.22, 0.7, 0.14, 1.9], "800 to 850": [1.4, 0.126, 0.2, 0.09, 1.1], "850 to 900": [0.2, 0.078, 0.0, 0.03, 0.3]}}, "dielectric_response": {"method": "Perturbation theory in r²SCAN+rVV10 by our DFT code, on a shifted 2×2×2 mesh, with the ions' part from the harmonic modes at Γ. One soft mode can dominate that part in a cell, so these are medians over every cell.", "known_error": "These weren't themselves checked against measurements. In 356 oxide cells both constants were a median 2% above those of a method in VASP, whose static constant erred by about 25% against measured oxides. That one was 1.6 to 1.8 times too high for five of nine films with much La or Zr, and only 0.4 to 0.6 of the four highest measured constants, those of Nb₂O₅, SrTa₂O₆, LaLuO₃ and a bismuth borate.", "electronic_dielectric_constant": 4.53, "static_dielectric_constant": 25.4, "mean_born_charges_e": {"La": 4.27, "O": -2.52, "Ti": 4.45}}, "notes_on_the_results": {"remarks": ["1 of the 6 melts showed Bragg peaks at first, and ended amorphous only when cooled again, faster."]}, "run_times": ["r²SCAN+rVV10 relaxation, perturbation theory with a field and Allen–Feldman sums in our DFT code, 6 runs (101 atoms): 570 to 754 s each on 16 vCPUs (AMD EPYC)."]}